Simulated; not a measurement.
{"series": "Loss of an alkene from OiPr in MO2(OiPr)2, in the gas", "what_changes": "the central atom, M", "about": "These values are gathered from the members' own records, and the series may have further members that aren't given here. A pair of members is compared in the methods that have both. The methods disagree on it if two put it in opposite orders, each by more than any stated margin, and it's otherwise too close to tell if one is within that margin. Signs are counted likewise. A percentage is null where the mean size is within the margin. Agreement between methods doesn't show that they're right.", "quantities": [{"quantity": "the reaction's enthalpy at 298 K, in kJ/mol", "methods_and_checks": ["Single points, in Gaussian bases, on PBE0-D3(BJ) structures, with shared vibrational and spin–orbit terms. CCSD(T) is in a triple-zeta basis, with MP2's correction to quadruple zeta. A member may never have been made. The check that follows covers only the members that are marked as within it. On 16 measured enthalpies of reductive elimination (of H2, CH4, SiH4 or a halogen, mostly from groups 13 and 14), ωB97M-V is off by a mean of 11 kJ/mol (3.7%), and passes the marks that were set beforehand."], "members": [{"member": "CrO2(OiPr)2", "ωB97M-V": 78.0, "PBE0-D3(BJ)": 89.1, "r²SCAN-D4": 86.8, "ωB97M(2)": 86.1, "CCSD(T)": 82.3}, {"member": "WO2(OiPr)2", "ωB97M-V": 73.9, "PBE0-D3(BJ)": 83.6, "r²SCAN-D4": 79.3, "ωB97M(2)": 79.5, "CCSD(T)": 74.8}], "agreement": {"margin": 4.0, "all methods": {"on_each_member's_sign": {"agree": 2, "disagree": 0}, "on_each_pair's_order": {"agree": 1, "disagree": 0}}, "PBE0-D3(BJ) against ωB97M-V": {"on_each_member's_sign": {"agree": 2, "disagree": 0}, "on_each_pair's_order": {"agree": 1, "disagree": 0}, "mean_difference": 10.4, "mean_absolute_difference_as_percent_of_the_mean_size": 13.7, "mean_absolute_difference_in_changes_between_members_as_percent_of_their_mean_size": 34.1}, "r²SCAN-D4 against ωB97M-V": {"on_each_member's_sign": {"agree": 2, "disagree": 0}, "on_each_pair's_order": {"agree": 1, "disagree": 0}, "mean_difference": 7.1, "mean_absolute_difference_as_percent_of_the_mean_size": 9.3, "mean_absolute_difference_in_changes_between_members_as_percent_of_their_mean_size": 82.9}, "ωB97M(2) against ωB97M-V": {"on_each_member's_sign": {"agree": 2, "disagree": 0}, "on_each_pair's_order": {"agree": 1, "disagree": 0}, "mean_difference": 6.85, "mean_absolute_difference_as_percent_of_the_mean_size": 9.0, "mean_absolute_difference_in_changes_between_members_as_percent_of_their_mean_size": 61.0}, "CCSD(T) against ωB97M-V": {"on_each_member's_sign": {"agree": 2, "disagree": 0}, "on_each_pair's_order": {"agree": 1, "disagree": 0}, "mean_difference": 2.6, "mean_absolute_difference_as_percent_of_the_mean_size": 3.4, "mean_absolute_difference_in_changes_between_members_as_percent_of_their_mean_size": 82.9}}}, {"quantity": "the saddle point's enthalpy over the separate reactants at 298 K, in kJ/mol", "methods_and_checks": ["Single points, in Gaussian bases, on PBE0-D3(BJ) structures, with shared vibrational and spin–orbit terms. CCSD(T) is in a triple-zeta basis, with MP2's correction to quadruple zeta. A member may never have been made. The check that follows covers only the members that are marked as within it. A check on 9 measured activation energies (of β-hydride elimination from alkyls of B, Al and Ga, and of the decay of SiH4, Si2H6 and GeH4) missed its marks, as only 5 gave a saddle in PBE0. With ωB97M-V added for such saddles, 9 of the same cases give one, and ωB97M-V is off by a mean of 10 kJ/mol (6.3%), and most on Si2H6, whose saddle lies under its products. Its changes between like molecules are 83% off, and too few are clear for a verdict."], "members": [{"member": "CrO2(OiPr)2", "ωB97M-V": 216.5, "PBE0-D3(BJ)": 214.4, "r²SCAN-D4": 198.4, "ωB97M(2)": 222.8, "CCSD(T)": 220.8}, {"member": "WO2(OiPr)2", "ωB97M-V": 209.2, "PBE0-D3(BJ)": 208.4, "r²SCAN-D4": 195.2, "ωB97M(2)": 211.8, "CCSD(T)": 217.1}], "agreement": {"margin": 4.0, "all methods": {"on_each_member's_sign": {"agree": 2, "disagree": 0}, "on_each_pair's_order": {"agree": 0, "disagree": 0, "too_close_to_tell": 1}}, "PBE0-D3(BJ) against ωB97M-V": {"on_each_member's_sign": {"agree": 2, "disagree": 0}, "on_each_pair's_order": {"agree": 1, "disagree": 0}, "mean_difference": -1.45, "mean_absolute_difference_as_percent_of_the_mean_size": 0.7, "mean_absolute_difference_in_changes_between_members_as_percent_of_their_mean_size": 17.8}, "r²SCAN-D4 against ωB97M-V": {"on_each_member's_sign": {"agree": 2, "disagree": 0}, "on_each_pair's_order": {"agree": 0, "disagree": 0, "too_close_to_tell": 1}, "mean_difference": -16.0, "mean_absolute_difference_as_percent_of_the_mean_size": 7.5, "mean_absolute_difference_in_changes_between_members_as_percent_of_their_mean_size": 56.2}, "ωB97M(2) against ωB97M-V": {"on_each_member's_sign": {"agree": 2, "disagree": 0}, "on_each_pair's_order": {"agree": 1, "disagree": 0}, "mean_difference": 4.45, "mean_absolute_difference_as_percent_of_the_mean_size": 2.1, "mean_absolute_difference_in_changes_between_members_as_percent_of_their_mean_size": 50.7}, "CCSD(T) against ωB97M-V": {"on_each_member's_sign": {"agree": 2, "disagree": 0}, "on_each_pair's_order": {"agree": 0, "disagree": 0, "too_close_to_tell": 1}, "mean_difference": 6.1, "mean_absolute_difference_as_percent_of_the_mean_size": 2.9, "mean_absolute_difference_in_changes_between_members_as_percent_of_their_mean_size": 49.3}}}]}